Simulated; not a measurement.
{"formula": "Cr5Al8", "space_group": "R3m", "property": "relaxed structure and formation energy", "method": {"name": "r²SCAN", "program": "dft", "known_error": "On magnetic metals in our tests, it missed measured formation enthalpies by 0.08 eV per atom and volumes by 2% on average."}, "notes": ["The hull is built from a list of measured and predicted phases of these elements, in the same method. Most of those were relaxed by a learned potential and then loosely by DFT, which in a few left the potential's cell as it was.", "In our tests the cohesive energies of 22 transition metals missed by 0.4 eV per atom on average, and a compound carries its elements' errors in proportion.", "The states at the Fermi level are averaged over about 0.1 eV.", "A label such as Cr1 counts that element's sites, in the structure's order.", "The formation energy is relative to antiferromagnetic bcc Cr and fcc Al.", "Our list of phases has no other structure of this formula, so none was compared.", "r²SCAN puts the magnetic metals Cr, Fe and Co too low in energy beside many of their compounds, so one that has been made can seem unstable, most of all where that element is among its competing phases. In our tests, the formation energies of CoSb, Co₂P, Zr₂Co, HfCo₂, FeGe, FeSi and Cr₃Si lay about 0.1 to 0.2 eV per atom above measured ones, but those of Pt's alloys with Cr or Fe (CrPt₃, FePt, FePt₃ and Fe₃Pt) lay about as far below.", "r²SCAN can give a metal moments that are too large, or that the real one lacks, and can choose the wrong order.", "r²SCAN's large moments on Cr made several metals' volumes over 5% too large in our tests."], "structure": {"cell": {"a": 13, "c": 7.945}, "sites": [["Cr", "3a", 0, 0, 0], ["Cr", "9b", 0.074, 0.926, 0.7441], ["Cr", "9b", 0.1172, 0.8828, 0.0646], ["Cr", "9b", 0.2186, 0.7814, 0.5845], ["Al", "3a", 0, 0, 0.4977], ["Al", "9b", 0.1169, 0.8831, 0.4292], ["Al", "9b", 0.2157, 0.7843, 0.244], ["Al", "9b", 0.2527, 0.7473, 0.9033], ["Al", "18c", 0.0074, 0.3786, 0.4702]], "relaxed_in": "r²SCAN", "before_relaxation": {"source": "a measured one from the Crystallography Open Database", "space_group": "R3m", "cell": {"a": 12.718, "c": 7.937}, "sites": [["Cr", "3a", 0, 0, 0], ["Cr", "9b", 0.0697, 0.9303, 0.7393], ["Cr", "9b", 0.1163, 0.8837, 0.0447], ["Cr", "9b", 0.2193, 0.7807, 0.5847], ["Al", "3a", 0, 0, 0.478], ["Al", "9b", 0.122, 0.878, 0.406], ["Al", "9b", 0.214, 0.786, 0.246], ["Al", "9b", 0.2557, 0.7443, 0.8993], ["Al", "18c", 0.0003, 0.3727, 0.4667]]}}, "values": {"formation_energy_eV_per_atom": -0.053, "energy_above_hull_meV_per_atom": 165, "cohesive_energy_eV_per_atom": 3.6, "band_gap_eV": 0.0, "states_at_fermi_level_per_eV_per_atom": 0.28, "unenhanced_sommerfeld_coefficient_mJ_per_K2_per_mol_of_atoms": 0.67, "density_g_per_cm3": 4.08, "volume_Å3_per_atom": 14.91, "magnetic_order": "ferrimagnetic", "kind_of_order_is_decided_in_this_method": true, "net_moment_μB_per_formula_unit": 1.86, "dimensions_of_bonding": 3, "is_polar": true, "nearest_neighbours_Å": {"Cr–Al": 2.57}, "neighbours": {"Cr1": "3 Al at 2.61 Å and 9 Cr (3 at 2.63, 3 at 2.66 and 3 at 2.69 Å) [icosahedron]", "Cr2": "6 Al at 2.57 to 2.68 Å and 6 Cr at 2.63 to 2.89 Å [icosahedron]", "Cr3": "9 Al (8 at 2.64 to 2.90 and 1 at 3.31 Å) and 4 Cr (1 at 2.69, 1 at 2.73 and 2 at 2.86 Å)", "Cr4": "7 Al at 2.60 to 2.71 Å and 5 Cr (2 at 2.65, 1 at 2.66 and 2 at 2.86 Å) [icosahedron]", "Al1": "3 Cr at 2.57 Å and 9 Al (3 at 2.69, 3 at 2.72 and 3 at 2.76 Å) [icosahedron]", "Al2": "3 Cr (1 at 2.60, 1 at 2.68 and 1 at 2.90 Å) and 8 Al at 2.67 to 2.89 Å", "Al3": "4 Cr (1 at 2.64, 2 at 2.67 and 1 at 2.71 Å) and 9 Al at 2.67 to 3.06 Å", "Al4": "5 Cr (4 at 2.61 to 2.71 and 1 at 3.31 Å) and 8 Al at 2.71 to 3.14 Å", "Al5": "5 Cr at 2.62 to 2.83 Å and 6 Al at 2.71 to 3.06 Å"}, "lowest_mixture_of_other_formulas": [{"formula": "CrAl", "space_group": "Pm-3m", "share_of_atoms": 0.538, "formation_energy_eV_per_atom": -0.232, "structure_is_by_analogy": true}, {"formula": "CrAl3", "space_group": "I4/mmm", "share_of_atoms": 0.462, "formation_energy_eV_per_atom": -0.201, "structure_is_from": "the Materials Project"}], "energy_above_that_mixture_meV_per_atom": 165}, "measured": ["Measured at an unlisted temperature: a = 12.718 Å and c = 7.937 Å (Bradley and Lu, Zeitschrift für Kristallographie, 1937; COD 1100049). Cells that old were often given in kX units, and so may be 0.2% too short. The relaxed volume is 4.6% larger. In the measured cell, the relaxed fractional coordinates put every atom within 0.17 Å of its measured place.", "Measured: density 4.261 g/cm³ (X-ray).", "Measured: density 4.22 g/cm³ (γ, quenched from 1215 C, measured density).", "Measured: formation enthalpy -197 kJ/mol, or -0.157 eV/atom (γ2).", "Measured: formation enthalpy -197 kJ/mol (γ2).", "Measured: volume 14.25 Å³/atom (diffraction)."], "notes_on_the_results": {"notes": ["DFT reaches this structure both by itself and after a learned potential has taken the relaxation's first steps. No distortion of lower symmetry was looked for, except any that an order of spins or orbitals brings, so the crystal may be unstable against one."]}, "run_times": {"relaxation_and_ground_state": ["The learned potential PET-OMat, first guess at the structure, which DFT may not use (26 atoms): 18 s on 4 vCPUs (Intel Xeon).", "r²SCAN single point, 2 runs (26 atoms, 3×3×3 k-mesh, spin-polarised): 5.5 to 5.6 min each on 4 vCPUs (Intel Xeon).", "r²SCAN single point, 100 runs: from 13 s (26 atoms, 5×5×5 k-mesh, light settings) to 14 min (26 atoms, 5×5×5 k-mesh, spin-polarised, light settings) on 16 vCPUs, summing to 5.7 h.", "r²SCAN relaxation, 7 runs (spin-polarised): from 4.0 min (26 atoms, 5×5×5 k-mesh, 7 steps) to 16 min (26 atoms, 54 k-points, 11 steps) on 16 vCPUs, summing to 70 min.", "r²SCAN relaxation, with its SCF unconverged (26 atoms, 54 k-points, spin-polarised, 4 steps): 3.2 min on 16 vCPUs (AMD EPYC).", "r²SCAN single point with band energies (26 atoms, 256 k-points, bands at 85 k-points, spin-polarised): 1.8 min on 16 vCPUs (AMD EPYC).", "Together these used 112 vCPU-hours."]}}